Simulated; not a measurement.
{"formula": "Y2SnTe", "space_group": "P4/mmm", "property": "plasma frequency and Fermi velocity", "method": {"name": "r²SCAN+rVV10", "program": "The DFT code and BoltzTraP2 26.3.1", "known_error": "In our tests on 28 metals, its plasma frequencies missed the measured ones by 13% in the median and were mostly too high, most of all in the magnets Fe and FeSn, at 1.7 and 2.6 times the measured."}, "notes": ["BoltzTraP2 interpolated the bands from 1056 irreducible k-points. The sums over the Fermi surface are at 300 K, without spin–orbit coupling. The plasma frequency is Drude's, unscreened. All electrons are taken to have one mean free path λ, which isn't calculated. Correlations that make electrons heavier are left out."], "values": {"plasma_frequency_eV": 2.7, "rms_fermi_velocity_1e5_m_per_s": 5.95, "resistivity_times_mean_free_path_1e-16_ohm_m2": 42.3, "lowest_plasma_frequency_eV": 2.67, "highest_plasma_frequency_eV": 2.76, "resistivity_times_mean_free_path_along_best_axis_1e-16_ohm_m2": 41.0, "resistivity_times_mean_free_path_along_worst_axis_1e-16_ohm_m2": 45.0}, "structure": {"cell": {"a": 4.374, "c": 6.158}, "sites": [["Y", "1a", 0, 0, 0], ["Y", "1d", 0.5, 0.5, 0.5], ["Sn", "1b", 0, 0, 0.5], ["Te", "1c", 0.5, 0.5, 0]], "relaxed_in": "r²SCAN+rVV10", "starting_structure": "a calculated one, made by putting other elements into a structure from the Materials Project or the Crystallography Open Database and relaxing it with the learned potential PET-OMat"}, "ground_state": {"method": "r²SCAN+rVV10", "program": "dft", "energy_above_hull_meV_per_atom": 19, "magnetic_order": "none"}, "notes_on_the_results": {"notes": ["The plasma frequency is 2.67 eV in the ab plane and 2.76 along c, with a root mean square of 2.70. On their own k-mesh, these sums have 0.23 states per eV and atom at the Fermi level.", "The resistivity times λ is 41.0 × 10⁻¹⁶ Ω m² in the ab plane and 45.0 along c, with a harmonic mean of 42.3.", "The remaining notes are on the crystal's structure and ground state.", "The crystal lies 19 meV per atom above another structure of this formula, one from Alexandria in space group I4_1/amd."]}, "run_times": {"this_property": ["r²SCAN+rVV10 single point with band energies, 2 runs (4 atoms, 392 k-points): 7 s (bands at 75 k-points) and 8 s (bands at 168 k-points) on 4 vCPUs (Intel Xeon).", "r²SCAN+rVV10 single point with band energies, 5 runs (4 atoms, 392 k-points): from 5 s (bands at 432 k-points) to 12 s (bands at 320 k-points) on 16 vCPUs, summing to 46 s.", "BoltzTraP2, band interpolation and Boltzmann transport, 4 runs (4 atoms, 5 bands): from 5 s (75 irreducible k-points) to 12 s (1,056 irreducible k-points) on 4 vCPUs (AMD EPYC), summing to 30 s.", "Together these used 15 vCPU-minutes."]}}